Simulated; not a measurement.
{"formula": "Hf11Co4Al9", "space_group": "Cmmm", "property": "Bader charges", "method": {"name": "r²SCAN, with Bader's analysis of the density", "program": "our DFT code", "known_error": "In our tests on over 100 crystals, our DFT code's and VASP's mean charges of an element differed by 0.01 e in the median, and by about 0.3 e at most, in perchlorates, where our DFT code's match a calculation with all the electrons."}, "notes": ["Sites are numbered by element in the order of the structure's list, and are given only where an element's atoms differ by 0.05 e or more.", "A Bader charge is not an oxidation state: in a salt it's usually smaller, and in an alloy it also counts how the atoms share the space.", "Our own script averages the atoms' charges, and gives any maximum of the density on a bond between two like atoms of a non-metal or metalloid to those atoms.", "Electrons between the atoms, as in an electride, count as an atom's unless the density has a maximum there.", "The values leave out spin–orbit coupling.", "The remaining notes are on the crystal's structure and ground state.", "r²SCAN puts the magnetic metals Cr, Fe and Co too low in energy beside many of their compounds, so one that has been made can seem unstable, most of all where that element is among its competing phases.", "r²SCAN can give a metal moments that are too large, or that the real one lacks, and can choose the wrong order."], "structure": {"cell": {"a": 13.184, "b": 19.953, "c": 3.177}, "sites": [["Hf", "2a", 0, 0, 0], ["Hf", "4g", 0.314, 0, 0], ["Hf", "4i", 0, 0.1577, 0], ["Hf", "4i", 0, 0.3772, 0], ["Hf", "8p", 0.2366, 0.1738, 0], ["Co", "8q", 0.1561, 0.3975, 0.5], ["Al", "2c", 0.5, 0, 0.5], ["Al", "8q", 0.1028, 0.2657, 0.5], ["Al", "8q", 0.1477, 0.0703, 0.5]], "relaxed_in": "r²SCAN", "starting_structure": "a calculated one from the Alexandria database"}, "values": {"mean_charges_e": {"Hf": 1.03, "Co": -1.95, "Al": -0.39}, "charges_of_unlike_sites_e": {"Hf1": 0.59, "Hf2": 1.37, "Hf3": 0.68, "Hf4": 1.37, "Hf5": 0.98, "Al1": -0.09, "Al2": -0.49, "Al3": -0.37}, "mean_basin_volumes_Å3": {"Hf": 16.3, "Co": 19.0, "Al": 18.1}}, "ground_state": {"method": "r²SCAN", "program": "our DFT code", "energy_above_hull_meV_per_atom": 29, "magnetic_order": "antiferromagnetic"}, "run_times": {"this_property": ["Our DFT code, r²SCAN single point with Bader charges, 2 runs (24 atoms, 216 k-points, spin-polarised): 3.4 to 4.8 min each on 16 vCPUs."]}}